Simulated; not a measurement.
{"formula": "Sc3RhZn8", "space_group": "R3m", "property": "electric field gradients and quadrupole couplings", "method": {"name": "r²SCAN", "program": "dft", "known_error": "In our tests on 74 crystals, 83 quadrupole couplings of various elements lay typically 10% from the measured ones, and within 25% four times in five, though small ones can be far off."}, "notes": ["The gradients are for atoms at rest. Vzz is the tensor's principal value of largest size. A coupling is the size of eQVzz/h, for the isotope's tabulated quadrupole moment Q (Stone, IAEA, INDC(NDS)-0833, 2021). A site's number counts its element's sites in the structure's order.", "At Rh, Zn1, Zn2, Zn3 and Zn4, a coarser mesh of k-points may change the gradient by up to a quarter, or by 0.04 × 10²¹ V/m² where it is small."], "values": {"sites": {"Sc1": {"Vzz_1e21_V_per_m2": -0.58, "asymmetry": 0.0, "Vzz_axis": "along c (towards a neighbouring Sc)", "isotope": "45Sc", "quadrupole_coupling_size_MHz": 3.07, "highest_NQR_line_MHz": 0.657}, "Sc2": {"Vzz_1e21_V_per_m2": -1.09, "asymmetry": 0.0, "Vzz_axis": "along c (towards a neighbouring Sc)", "isotope": "45Sc", "quadrupole_coupling_size_MHz": 5.79, "highest_NQR_line_MHz": 1.24}, "Sc3": {"Vzz_1e21_V_per_m2": -1.06, "asymmetry": 0.0, "Vzz_axis": "along c (towards a neighbouring Rh)", "isotope": "45Sc", "quadrupole_coupling_size_MHz": 5.65, "highest_NQR_line_MHz": 1.21}, "Rh": {"Vzz_1e21_V_per_m2": 0.97, "asymmetry": 0.0}, "Zn1": {"Vzz_1e21_V_per_m2": -0.12, "asymmetry": 0.0, "isotope": "67Zn", "quadrupole_coupling_size_MHz": 0.355, "highest_NQR_line_MHz": 0.106}, "Zn2": {"Vzz_1e21_V_per_m2": 2.78, "asymmetry": 0.0, "isotope": "67Zn", "quadrupole_coupling_size_MHz": 8.2, "highest_NQR_line_MHz": 2.46}, "Zn3": {"Vzz_1e21_V_per_m2": -0.93, "asymmetry": 0.6, "isotope": "67Zn", "quadrupole_coupling_size_MHz": 2.73, "highest_NQR_line_MHz": 0.771}, "Zn4": {"Vzz_1e21_V_per_m2": -3.45, "asymmetry": 0.37, "isotope": "67Zn", "quadrupole_coupling_size_MHz": 10.2, "highest_NQR_line_MHz": 2.97}}}, "structure": {"cell": {"a": 5.071, "c": 25.118}, "sites": [["Sc", "3a", 0, 0, 0], ["Sc", "3a", 0, 0, 0.1253], ["Sc", "3a", 0, 0, 0.5137], ["Rh", "3a", 0, 0, 0.6232], ["Zn", "3a", 0, 0, 0.3153], ["Zn", "3a", 0, 0, 0.8168], ["Zn", "9b", 0.1669, 0.8331, 0.9011], ["Zn", "9b", 0.1681, 0.8319, 0.3975]], "relaxed_in": "r²SCAN", "starting_structure": "a calculated one from the Alexandria database"}, "ground_state": {"method": "r²SCAN", "program": "dft", "energy_above_hull_meV_per_atom": 46, "magnetic_order": "none"}, "run_times": {"this_property": ["r²SCAN single point with electric field gradients (12 atoms, 1,323 k-points): 24 s on 16 vCPUs (AMD EPYC).", "r²SCAN single point with electric field gradients (12 atoms, 500 k-points): 32 s on 4 vCPUs (AMD EPYC).", "Together these used 8.5 vCPU-minutes."]}}